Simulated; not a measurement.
{"material": "amorphous Sc₂Zr₂O₇ on GaN", "family": "amorphous insulators on GaN and silicon carbide", "design": {"channel": "GaN", "host": "Sc", "guest": "Zr", "share": 0.5, "nitrogen": 0}, "what": "one cell of amorphous Sc₂Zr₂O₇", "formula": "Sc18Zr18O63", "method": "Quenched from the melt with the learned potential PET-MAD, which also gave the vibrations, and relaxed with its cell in r²SCAN (our DFT code). The gap with vibrations is from one snapshot, so its difference from the gap at rest is noisy. A gap is at Γ. It passes over one filled level for every 20 anions, and up to as many empty ones that are spread over fewer than ten atoms. The optical permittivity is from r²SCAN in VASP.", "check_against_measurements": {"summary": "Barriers for holes were compared with 18 photoemission values from three groups, mostly of simple oxides on GaN. A change of insulator within one group's values was 0.63 eV off, against 1.03 eV for predicting no change, but among the metal oxides alone it was hardly better than predicting no change. Barriers for electrons failed the same check (1.6 eV off, no better than no change), and oxynitrides, the interface's own dipole and the other properties are unchecked.", "properties": {"barrier for holes": {"bar": "missed, with an error in a change of 0.63 eV, where 0.5 was allowed and predicting no change gives 1.03", "least_change_taken_as_resolved": "0.65 eV"}}, "failed": {"barrier for electrons": "an error in a change of 1.63 eV, against a bar of 0.50 and 1.60 for predicting no change"}}, "known_limit": "Against 12 measured cases on GaN and SiC, ten of this method's conduction edges were within about 0.8 eV, as often high as low. MgO's was about 3 eV too low, and that of an oxide of Al and Ti 1.5 eV too high. So a change in the barrier for electrons between insulators was no better than predicting none.", "caveats": ["By our own rule, a cell is partly crystallised if its cations' strongest Bragg peak is over half a perfect crystal's. Glassy ones have 0.15 to 0.4 of it, and some lie between.", "The hybrid's gaps of these glasses can miss those of real films by about 2 eV either way. Silica's is 9.9 eV against a measured 8.9 (Afanas'ev and Stesmans, 2000), and MgO's barriers on GaN are 2.3 eV for holes and 0.1 for electrons, against a measured 1.2 and 2.8 (Supardan and colleagues, 2019)."], "quench_ps": 14.4, "partly_crystallised": false, "density_g_cm3": 4.584, "optical_permittivity_zz": 4.324, "gap_ev": {"r2scan": 4.012, "hse06": 5.087, "dielectric_dependent_pbe0": 5.676, "dielectric_dependent_pbe0_with_vibrations": 5.557}, "cations": {"Sc": {"anions_around": 5.944, "median_bond_angstrom": 2.123}, "Zr": {"anions_around": 6.444, "median_bond_angstrom": 2.123}}, "largest_force_left_ev_angstrom": 0.043, "structure_from_learned_potential": {"lattice_angstrom": [[10.771, 0.0, 0.0], [0.0, 10.771, 0.0], [0.0, 0.0, 10.771]], "sites_fractional": [["Zr", 0.3835, 0.9753, 0.8369], ["Zr", 0.3819, 0.6733, 0.9458], ["O", 0.4171, 0.2169, 0.311], ["Sc", 0.7322, 0.1669, 0.2402], ["Sc", 0.062, 0.3625, 0.5394], ["O", 0.902, 0.7767, 0.2061], ["Zr", 0.9616, 0.9201, 0.6816], ["Sc", 0.996, 0.6382, 0.3017], ["O", 0.1589, 0.0235, 0.3451], ["O", 0.8479, 0.5229, 0.2373], ["Zr", 0.6441, 0.9749, 0.983], ["O", 0.9873, 0.0595, 0.8132], ["O", 0.6391, 0.9116, 0.4595], ["Sc", 0.9508, 0.6181, 0.5952], ["O", 0.8865, 0.2501, 0.1904], ["O", 0.4861, 0.8494, 0.963], ["O", 0.092, 0.5714, 0.4588], ["Zr", 0.7356, 0.6445, 0.1231], ["O", 0.9801, 0.215, 0.4412], ["O", 0.0739, 0.7591, 0.682], ["Sc", 0.1526, 0.8867, 0.4825], ["Zr", 0.8395, 0.1649, 0.8287], ["O", 0.3435, 0.9866, 0.4807], ["O", 0.9773, 0.2579, 0.692], ["O", 0.364, 0.5251, 0.5211], ["O", 0.5266, 0.3587, 0.8185], ["O", 0.5981, 0.4816, 0.2895], ["O", 0.7162, 0.2542, 0.7111], ["Sc", 0.5176, 0.2055, 0.6995], ["O", 0.8756, 0.5907, 0.9978], ["Zr", 0.67, 0.9179, 0.6488], ["O", 0.3163, 0.7885, 0.799], ["Sc", 0.5089, 0.8205, 0.18], ["O", 0.059, 0.408, 0.0465], ["Sc", 0.8764, 0.4005, 0.0893], ["Zr", 0.1486, 0.1588, 0.7438], ["Zr", 0.2106, 0.3946, 0.1556], ["Zr", 0.2701, 0.6107, 0.3754], ["O", 0.3578, 0.2859, 0.0631], ["Sc", 0.2304, 0.6323, 0.6824], ["O", 0.5968, 0.2612, 0.1436], ["O", 0.2835, 0.7495, 0.5313], ["Zr", 0.8074, 0.8558, 0.3666], ["Zr", 0.7507, 0.4775, 0.4084], ["Sc", 0.701, 0.4292, 0.8429], ["Zr", 0.4493, 0.8403, 0.4838], ["O", 0.0988, 0.4965, 0.6741], ["O", 0.4996, 0.0004, 0.6848], ["O", 0.3682, 0.9701, 0.1852], ["O", 0.8573, 0.3339, 0.9118], ["O", 0.4107, 0.7488, 0.3235], ["O", 0.8818, 0.5479, 0.7601], ["O", 0.2474, 0.7768, 0.0461], ["O", 0.8077, 0.0694, 0.0141], ["O", 0.8494, 0.0181, 0.2853], ["O", 0.4919, 0.0866, 0.9539], ["Zr", 0.2869, 0.1579, 0.4283], ["Sc", 0.1399, 0.8069, 0.8832], ["O", 0.8403, 0.6546, 0.4375], ["O", 0.9624, 0.8604, 0.4824], ["Zr", 0.0342, 0.4696, 0.8561], ["O", 0.5267, 0.6482, 0.0903], ["O", 0.2033, 0.2449, 0.571], ["O", 0.3746, 0.554, 0.7855], ["O", 0.1711, 0.2626, 0.2809], ["O", 0.1469, 0.5511, 0.2315], ["O", 0.0642, 0.9943, 0.1165], ["O", 0.4488, 0.2489, 0.5412], ["O", 0.8831, 0.4282, 0.5301], ["O", 0.7198, 0.2766, 0.3986], ["O", 0.6043, 0.0092, 0.1686], ["O", 0.6681, 0.764, 0.2592], ["O", 0.3622, 0.4639, 0.2764], ["O", 0.6788, 0.4673, 0.041], ["O", 0.7365, 0.8058, 0.0091], ["O", 0.1192, 0.0086, 0.6194], ["O", 0.7068, 0.0149, 0.8109], ["Sc", 0.5242, 0.5798, 0.6691], ["Sc", 0.8144, 0.6983, 0.853], ["O", 0.2054, 0.9961, 0.865], ["O", 0.1515, 0.7716, 0.3189], ["O", 0.8083, 0.7922, 0.6837], ["O", 0.6435, 0.6032, 0.8121], ["Sc", 0.4756, 0.3954, 0.4305], ["O", 0.3478, 0.5013, 0.0236], ["Sc", 0.0149, 0.1399, 0.2803], ["Sc", 0.8302, 0.2263, 0.546], ["Zr", 0.5106, 0.4392, 0.1316], ["Sc", 0.9083, 0.9145, 0.0638], ["O", 0.6138, 0.4823, 0.5394], ["O", 0.1666, 0.3264, 0.8442], ["O", 0.5415, 0.7594, 0.6252], ["O", 0.1505, 0.6156, 0.8769], ["Sc", 0.3481, 0.3617, 0.8765], ["O", 0.3454, 0.1747, 0.7803], ["O", 0.9554, 0.835, 0.894], ["Zr", 0.1992, 0.8974, 0.1898], ["Zr", 0.4511, 0.1391, 0.1423], ["O", 0.8204, 0.0362, 0.6051]]}, "structure_after_r2scan": {"lattice_angstrom": [[11.07, -0.277, -0.129], [-0.277, 10.343, -0.229], [-0.129, -0.229, 10.959]], "sites_fractional": [["Zr", 0.3855, 0.9821, 0.8268], ["Zr", 0.3627, 0.682, 0.9441], ["O", 0.4059, 0.2427, 0.3029], ["Sc", 0.742, 0.1679, 0.2158], ["Sc", 0.075, 0.3662, 0.4983], ["O", 0.8921, 0.7761, 0.2144], ["Zr", 0.9635, 0.9132, 0.6391], ["Sc", 0.9856, 0.6543, 0.3149], ["O", 0.1696, 0.0397, 0.3403], ["O", 0.8378, 0.521, 0.2397], ["Zr", 0.6367, 0.9594, 0.981], ["O", 0.9768, 0.0308, 0.7912], ["O", 0.619, 0.8935, 0.4655], ["Sc", 0.9484, 0.5995, 0.6053], ["O", 0.9046, 0.2585, 0.1988], ["O", 0.4887, 0.8397, 0.9245], ["O", 0.083, 0.5721, 0.4516], ["Zr", 0.7249, 0.6441, 0.1313], ["O", 0.9783, 0.1943, 0.4598], ["O", 0.0601, 0.7552, 0.6879], ["Sc", 0.1668, 0.8989, 0.465], ["Zr", 0.8426, 0.1523, 0.8384], ["O", 0.3441, 0.9985, 0.484], ["O", 0.9878, 0.2635, 0.7521], ["O", 0.3407, 0.5197, 0.5132], ["O", 0.5457, 0.3716, 0.7917], ["O", 0.5924, 0.4937, 0.2937], ["O", 0.7284, 0.2145, 0.7018], ["Sc", 0.5276, 0.2053, 0.6809], ["O", 0.8464, 0.5715, 0.0041], ["Zr", 0.6733, 0.8897, 0.6535], ["O", 0.3045, 0.7971, 0.7847], ["Sc", 0.5086, 0.8259, 0.221], ["O", 0.072, 0.393, 0.0245], ["Sc", 0.9077, 0.41, 0.095], ["Zr", 0.15, 0.1583, 0.7425], ["Zr", 0.2068, 0.3985, 0.1547], ["Zr", 0.2569, 0.6165, 0.3743], ["O", 0.3636, 0.2859, 0.0639], ["Sc", 0.2385, 0.6267, 0.679], ["O", 0.6002, 0.2699, 0.1513], ["O", 0.2679, 0.7538, 0.5338], ["Zr", 0.7998, 0.8661, 0.3797], ["Zr", 0.746, 0.4729, 0.406], ["Sc", 0.7112, 0.4409, 0.8748], ["Zr", 0.4408, 0.8459, 0.5159], ["O", 0.0988, 0.4873, 0.6582], ["O", 0.5059, 0.9919, 0.678], ["O", 0.3699, 0.9715, 0.193], ["O", 0.8332, 0.3179, 0.9406], ["O", 0.4089, 0.7498, 0.3509], ["O", 0.899, 0.5385, 0.7747], ["O", 0.2397, 0.7991, 0.0293], ["O", 0.8007, 0.0694, 0.022], ["O", 0.8449, 0.0193, 0.2808], ["O", 0.4946, 0.085, 0.9589], ["Zr", 0.295, 0.1745, 0.4344], ["Sc", 0.1303, 0.8196, 0.867], ["O", 0.8373, 0.6526, 0.4478], ["O", 0.981, 0.8523, 0.4527], ["Zr", 0.0518, 0.4481, 0.8375], ["O", 0.5016, 0.6726, 0.107], ["O", 0.1978, 0.2507, 0.5718], ["O", 0.383, 0.5547, 0.7876], ["O", 0.1569, 0.2969, 0.3132], ["O", 0.1233, 0.5458, 0.2243], ["O", 0.0594, 0.0146, 0.131], ["O", 0.45, 0.261, 0.5332], ["O", 0.8844, 0.4153, 0.527], ["O", 0.7256, 0.2653, 0.388], ["O", 0.6036, 0.0072, 0.1657], ["O", 0.6722, 0.7686, 0.2686], ["O", 0.3515, 0.487, 0.2679], ["O", 0.6306, 0.4873, 0.0328], ["O", 0.7369, 0.7999, 0.0158], ["O", 0.1273, 0.0068, 0.6117], ["O", 0.713, 0.989, 0.8146], ["Sc", 0.5416, 0.5575, 0.691], ["Sc", 0.8356, 0.7013, 0.8651], ["O", 0.2093, 0.0145, 0.862], ["O", 0.1595, 0.7779, 0.3036], ["O", 0.8206, 0.7811, 0.6883], ["O", 0.67, 0.6093, 0.8099], ["Sc", 0.4669, 0.4168, 0.4247], ["O", 0.3385, 0.5032, 0.0217], ["Sc", 0.0165, 0.1416, 0.288], ["Sc", 0.8222, 0.2194, 0.5347], ["Zr", 0.4915, 0.4491, 0.1391], ["Sc", 0.9003, 0.9173, 0.0869], ["O", 0.6133, 0.4819, 0.5338], ["O", 0.2016, 0.3338, 0.8293], ["O", 0.5381, 0.7433, 0.6377], ["O", 0.1651, 0.6155, 0.8634], ["Sc", 0.371, 0.3617, 0.8719], ["O", 0.3651, 0.1753, 0.7674], ["O", 0.9703, 0.8183, 0.9461], ["Zr", 0.1966, 0.9093, 0.1783], ["Zr", 0.4591, 0.1427, 0.1436], ["O", 0.8122, 0.9955, 0.5589]]}, "run_times": ["r²SCAN and HSE06 on the channel's crystal in our DFT code (4 atoms): 11 s on 16 vCPUs (Intel Xeon).", "melt, quench and vibrations of the glass with PET-MAD, 6 runs (99 atoms): 992 to 1,340 s each on 4 vCPUs (Intel Xeon).", "r²SCAN relaxation of the glass in our DFT code, 6 runs (99 atoms): 78 to 622 s each on 16 vCPUs (AMD EPYC, Intel Xeon).", "levels of the glass in our DFT code, once with HSE06 and twice with dielectric-dependent PBE0, 6 runs (99 atoms): 232 to 508 s each on 16 vCPUs (AMD EPYC, Intel Xeon).", "melt and quench of the insulator on the channel with PET-MAD, 10 runs (287 atoms): 849 to 1,214 s each on 16 vCPUs (AMD EPYC, Intel Xeon).", "r²SCAN relaxation of the stack in our DFT code, 10 runs (377 atoms): 338 to 1,812 s each on 16 vCPUs (AMD EPYC, Intel Xeon)."]}